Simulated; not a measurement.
{"formula": "YSc2Ga2", "space_group": "P4/mbm", "property": "magnetic ground state among collinear orders", "method": {"name": "r²SCAN", "program": "dft", "known_error": "On metals with no moment on V to Ni or in an f shell in our tests, it told rightly whether a magnet has a net moment or is an antiferromagnet in 4 of 7, gave moments to 7 of 18 that have no magnetic order, and made weak magnets' moments several times too large. Its competing phases and elements may have used any of our builds. Put on one zero, their energies agreed within 0.13 meV per atom in nine of ten, but about one magnetic run in fifty ended in another state."}, "notes": ["The moments are spins alone, and a site's is that within a sphere whose radius is about 0.4 of its atom's shortest bond."], "caution": "Some of these results are doubtful; see the notes after them.", "values": {"magnetic_order": "ferromagnetic", "kind_of_order_is_decided_in_this_method": false, "net_moment_μB_per_formula_unit": 0.14, "magnetisation_T": 0.015, "site_moments_μB": {"Y": 0.1}, "spin_polarisation_at_fermi_level_percent": -11, "list_of_orders": [{"order": "parallel spins", "energy_meV_per_magnetic_atom": 0}, {"order": "no moments", "energy_meV_per_magnetic_atom": 3.3}]}, "structure": {"cell": {"a": 8.143, "c": 3.32}, "sites": [["Y", "2a", 0, 0, 0], ["Sc", "4h", 0.141, 0.641, 0.5], ["Ga", "4g", 0.3374, 0.8374, 0]], "relaxed_in": "r²SCAN", "starting_structure": "a calculated one from the Alexandria database"}, "ground_state": {"method": "r²SCAN", "program": "dft", "energy_above_hull_meV_per_atom": 120}, "notes_on_the_results": {"notes": ["By their coarse meshes of k-points, the list's energies can be several meV off.", "The polarisation is averaged over about 0.1 eV, and is negative since it favours the minority spin.", "The magnetic order is undecided, since the lowest states are too close to rank with confidence. The values are for one of them. DFT often gives a metal weak moments that the real one lacks, so this one's may not be real.", "This is the lowest state found from six collinear starts. The list's distances and energies, per Y, are from rougher runs with fewer k-points, on the structure relaxed from parallel spins. With the full k-points, and relaxed only where that promised a gain, the best other state lies 2.5 meV per Y higher."]}}